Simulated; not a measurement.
{"formula": "Ca2AgBiS4", "space_group": "Fmm2", "property": "point defect", "of": {"defect": "F on S's site", "site": ["S", "8c", 0, 0.2459, 0.4687]}, "method": {"name": "HSE06 supercell at one k-point, with the atoms held where r²SCAN left them after a search in PBEsol, and corrected for its size", "program": "VASP 6.6.1, with our DFT code for the band gap and the permittivities, and pydefect 0.10.1 for the correction"}, "notes": ["Charges from +1 to −1 were calculated, in a supercell of 48 atoms whose images lie 10.6 Å apart. There, at one mean-value k-point, away from Γ, VASP relaxed twelve defect structures with PBEsol, and then, with r²SCAN, the best at each charge that the defect held. A relaxation stops, often at its first step in the second functional, once it is predicted to gain under 4 meV more in the first or 8 meV in the second, and that gain is counted. One that runs out of steps may have up to 50 meV left. The size correction (after Kumagai and Oba) uses a static permittivity of 26 to 71 by axis. Of two sites it is on the one that is lowest at a charge of +1, by 0.16 eV in PBEsol. Its other charges were started only there, and on another site its levels may differ.", "Only the nearest neighbours are listed, so longer bonds may be left out.", "A shallow level's depth isn't the hybrid's own, since the model takes its mass and permittivity from the study in r²SCAN.", "The remaining notes are on the crystal's structure and ground state.", "The ground state's two gaps alone don't show whether spin–orbit coupling has inverted the bands.", "r²SCAN puts Cu's and Ag's filled d levels too high, so such a compound's gap is typically 0.6 to 1.1 eV too narrow, and can close.", "With spin–orbit coupling a gap in r²SCAN is usually too narrow, unless the bands are inverted, so it needn't be nearer the real one than the gap without."], "structure": {"cell": {"a": 8.003, "b": 11.466, "c": 8.03}, "sites": [["Ag", "4a", 0, 0, 0], ["Ca", "8b", 0.25, 0.25, 0.2178], ["Bi", "4a", 0, 0, 0.4846], ["S", "8c", 0, 0.2459, 0.4687], ["S", "8d", 0.2394, 0, 0.7117]], "relaxed_in": "r²SCAN", "starting_structure": "a calculated one from the Alexandria database"}, "values": {"host_band_gap_eV": 1.31, "stable_charges": [1, 0], "transition_levels": [{"charges": "+1/0", "above_valence_band_eV": 1.31, "below_conduction_band_eV": 0.0, "kind": "shallow donor"}]}, "ground_state": {"method": "r²SCAN", "program": "our DFT code", "energy_above_hull_meV_per_atom": 13, "magnetic_order": "none"}, "notes_on_the_results": {"notes": ["VASP then ran HSE06 on three of the defect's structures and on the perfect cell, with the atoms held. Those are the states that were stable in r²SCAN or might become so, and the hybrid hasn't tested any other charge. The valence-band top is the perfect cell's highest level, moved by r²SCAN's step from its k-point to the true top, and the gap of 1.3 eV is HSE06's by our DFT code. These values leave out spin–orbit coupling, which narrows the ground state's gap by 0.68 eV.", "As the Fermi level rises through the gap, the defect's charge goes from +1 to 0. (+1/0) is shallow: no deeper state of its electron was found, and a hydrogen-like model with a calculated band mass of 0.25 free-electron masses binds it by under 0.01 eV. No negative state was found to be stable in the gap (though the crossing (+1/−1) lies only 0.20 eV inside the conduction band).", "Counting from the valence-band top, the study from r²SCAN's energies, in the same gap, has (+1/0) shallow, under 0.01 eV from the conduction-band bottom by a hydrogen-like model.", "At a charge of +1, it has 2 Ca at 2.33 Å and 1 Bi at 2.77 Å, where S had 1 Bi at 2.82 Å, 4 Ca at 2.83 Å and 1 Ag at 2.92 Å (of which 1 Ag is now 3.20 Å away and 2 Ca are now 3.45 Å away), and lies 0.6 Å off the site."], "on_the_method": {"known_error": "Twenty donors' levels were 0.13 eV from measured ones on average, but the eight deeper than 0.1 eV were 0.3 off and the worst 1.2."}}, "run_times": {"this_property": ["Our DFT code, r²SCAN single point (8 atoms, 4×4×4 k-mesh): 14 s on 4 vCPUs (AMD EPYC).", "Our DFT code, HSE06 single point with band energies (8 atoms, 75 k-points, bands at 7 k-points): 79 s on 16 vCPUs (AMD EPYC).", "Our DFT code, HSE06 single point (8 atoms, 75 k-points): 37 s on 16 vCPUs (AMD EPYC).", "Our DFT code, r²SCAN single point with band energies (8 atoms, 5×5×5 k-mesh, bands at 4 k-points): 10 s on 4 vCPUs (AMD EPYC).", "Our DFT code, r²SCAN DFPT Γ-point phonons, permittivity and Born charges with their ground state (8 atoms, 128 k-points, 9×9×9 k-mesh for the density and further k-points of its own for the field's response): 2.1 min on 16 vCPUs (AMD EPYC).", "Our DFT code, r²SCAN DFPT Γ-point phonons with their ground state (8 atoms, 432 k-points): 50 s on 16 vCPUs (AMD EPYC).", "pydefect, finite-size charge corrections, 16 runs: 2 to 5 s each on 4 vCPUs, summing to 43 s.", "Its runs, timed or not, include those on the perfect crystal, and the semilocal search for the defect's structures."]}}